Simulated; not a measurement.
{"formula": "LiAlPo2", "space_group": "I-42d", "property": "spin–orbit splittings at the band edges", "method": {"name": "r²SCAN with spin–orbit coupling", "program": "dft", "known_error": "In our tests on 11 semiconductors with no atom heavier than tellurium, r²SCAN's split-off energies were typically 5% under the measured ones (in Carrier and Wei, arXiv:cond-mat/0403409), while its gaps are usually too narrow, and its spin splittings have had only one test against measurement (Sakano et al., arXiv:1205.3005)."}, "notes": ["The bands, and so the gap, were made self-consistent with spin–orbit coupling, with no atom moved.", "Coordinates of k are in the reciprocal axes of the conventional cell.", "The remaining notes are on the crystal's structure and ground state.", "Nearly all the compounds of Po from which the hull is built are copies of like elements' compounds, so a missing competing phase is likelier than usual.", "Without spin–orbit coupling, the gap in r²SCAN+rVV10 of a compound of Pb, Bi or Po can be far wider than the real one, as it is in PbTe and Bi₂Te₃.", "With spin–orbit coupling a gap in r²SCAN+rVV10 is usually too narrow, so it needn't be nearer the real one than the gap without."], "structure": {"cell": {"a": 6.551, "c": 12.133}, "sites": [["Li", "4a", 0, 0, 0], ["Al", "4b", 0, 0, 0.5], ["Po", "8d", 0.2629, 0.25, 0.125]], "relaxed_in": "r²SCAN+rVV10", "starting_structure": "a guess, made by putting other elements into another crystal's structure, with its cell estimated from like compounds, by learned potentials and a fit to DFT's volumes"}, "values": {"r²SCAN_gap_without_the_coupling_eV": 1.86, "r²SCAN_gap_with_the_coupling_eV": 1.13, "valence_top_at": "near k = (0.01, 0, 0)", "conduction_bottom_at": "Γ", "valence_spin_splitting_meV": 6, "valence_spin_splitting_coefficient_α_eV_Å": 0.3, "conduction_spin_splitting_meV": 1, "conduction_spin_splitting_coefficient_α_eV_Å": 0.11}, "ground_state": {"method": "r²SCAN+rVV10", "program": "dft", "energy_above_hull_meV_per_atom": 0, "magnetic_order": "none"}, "notes_on_the_results": {"notes": ["Without the coupling, the valence edge at Γ has three levels within 205 meV. With it, the second pair of levels there lies 152 meV lower than the first, and the third 1.79 eV lower. The closest fit to one threefold level has a split-off energy of 1.70 eV. That doesn't count as a value, since without the coupling another level lies 1.40 eV lower, and the coupling here may be strong enough to mingle the two.", "Without the coupling, the conduction edge isn't a threefold level that lies clear of the other bands, so it gets no split-off energy.", "Spins at the valence edge: the band's two branches lie 5.9 meV apart. The edge lies 0.010 Å⁻¹ from Γ, where time reversal makes them meet, and 1.6 meV higher than the band there. Near Γ they part by 2αk, with a linear coefficient α of 0.30 eV Å across [0 0 1] and next to nothing along it. The spins turn the opposite way to k as k goes round the point, in Dresselhaus's pattern. Their component along any one axis makes up at most 50% of their squared length, with each direction of k weighted by its splitting squared. Rashba's pattern makes up 0% of the spins' squared length, with the same weights.", "Spins at the conduction edge: the band's two branches lie within 1 meV of each other. Near Γ they part by 2αk, with a linear coefficient α of 0.11 eV Å across [0 0 1] and next to nothing along it. The spins turn the opposite way to k as k goes round the point, in Dresselhaus's pattern. Their component along any one axis makes up at most 50% of their squared length, with each direction of k weighted by its splitting squared. Rashba's pattern makes up 0% of the spins' squared length, with the same weights."]}, "run_times": {"this_property": ["r²SCAN single point, 2 runs (8 atoms): 7 s (32 k-points) and 16 s (147 k-points) on 4 vCPUs (Intel Xeon).", "r²SCAN single point with band energies, 2 runs (8 atoms, 32 k-points): 9 s (bands at 3 k-points) and 37 s (bands at 39 k-points) on 4 vCPUs (Intel Xeon).", "r²SCAN+SOC single point with band energies (8 atoms, 32 k-points, with a search for the band edges over many further k-points): 2.1 min on 16 vCPUs (Intel Xeon).", "Together these used 39 vCPU-minutes."]}}